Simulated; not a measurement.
{"formula": "Ca2Pd12As7", "space_group": "P-3", "property": "orbital make-up of the electronic states", "method": {"name": "r²SCAN, with Löwdin's projections of the states", "program": "our DFT code", "known_error": "In our tests on 61 crystals, our DFT code and VASP agreed within 0.05 eV on a centre and 1 point on a share nine times in ten, but another choice of orbitals often changes a share by 10 to 60% of itself, and typically moves a centre by 0.1 eV, or by 0.3 for an early metal's d and 0.7 for a metal's p."}, "notes": ["Our DFT code projects the states on free atoms' orbitals, made orthogonal by Löwdin's method, and our own script averages over energy, so counts and shares are approximate.", "A shell's centre is the mean energy of the middle 80% of its filled states, over all its element's atoms, and its marks are the means around their 10% and 90% points. Its count includes its share of the bonds, so a formally empty shell has one too.", "Energies are from the Fermi level, and states are counted down to −12 eV, or −17 for As 4s and As 4p. A shell may have gaps between its marks, so its centre is a mean and needn't be a level. Weight in a distant band can pull a mark far out, and the centre too.", "Densities of states are of both spins, and are converged to about 5%, except beside narrow peaks and in dips. Those at the Fermi level are averaged over about 0.1 eV, so beside a steep edge they take in its tail.", "The rest of the states lies in shells that aren't named, such as most elements' outer s, or in no orbital, as between the atoms. Most metals' empty p shells aren't projected on, so their neighbours' counts and shares take in part of that weight.", "The empty d shell of Ca is projected on for the shares, and not for the counts.", "The d shell of Ca is wide enough to take in part of the neighbours' states, so its weight at the Fermi level can be too high."], "values": {"filled_shells": {"Pd 4d": {"electrons_per_atom": 9.2, "centre_eV": -3.43, "lower_mark_eV": -5.5, "upper_mark_eV": -1.7}, "As 4s": {"electrons_per_atom": 1.6, "centre_eV": -11.98, "lower_mark_eV": -12.8, "upper_mark_eV": -5.2}, "As 4p": {"electrons_per_atom": 3.7, "centre_eV": -4.41, "lower_mark_eV": -6.4, "upper_mark_eV": -0.7}}, "states_at_the_fermi_level_per_eV_per_atom": 0.55, "mean_states_per_eV_per_atom_in_ranges_from_the_fermi_level": {"−1.5 to 0 eV": 0.5, "−0.3 to 0 eV": 0.5, "0 to 0.3 eV": 0.47, "0 to 1.5 eV": 0.43}, "shares_at_the_fermi_level_percent": {"Pd 4d": 45, "As 4p": 38, "Ca 3d": 6, "As 4s": 3, "the rest": 8}, "states_at_the_fermi_level_per_eV_per_atom_of_its_element": {"Ca 3d": 0.37, "Pd 4d": 0.44, "As 4s": 0.053, "As 4p": 0.62}}, "structure": {"cell": {"a": 10.055, "c": 4.08}, "sites": [["Ca", "2d", "1/3", "2/3", 0.2536], ["Pd", "6g", 0.0581, 0.4371, 0.7505], ["Pd", "6g", 0.1089, 0.2527, 0.2714], ["As", "1a", 0, 0, 0], ["As", "6g", 0.1182, 0.707, 0.7548]], "relaxed_in": "r²SCAN", "starting_structure": "a calculated one from the Alexandria database"}, "ground_state": {"method": "r²SCAN", "program": "our DFT code", "energy_above_hull_meV_per_atom": 0, "magnetic_order": "none"}, "notes_on_the_results": {"notes": ["Within 1.5 eV of the Fermi level the density of states, per eV and atom and averaged over about 0.1 eV, is highest (0.65) at −0.90 eV. Within 1.5 eV of the Fermi level it is lowest (0.30) at the upper end of that range."]}, "run_times": {"this_property": ["Our DFT code, r²SCAN single point with density of states, 2 runs (21 atoms, 144 k-points, 1,024-point k-mesh for the density of states): 2.1 to 3.0 min each on 16 vCPUs (Intel Xeon).", "Of these, the runs added for the analysis of the shells (methods run: r²SCAN) used 47 vCPU-minutes.", "Of these, the runs added for the analysis of the Fermi level (methods run: r²SCAN) used 34 vCPU-minutes.", "A calculation may also rest on runs that weren't added for it."]}}